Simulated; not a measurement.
{"formula": "Na2ZnSiO4", "space_group": "Pc", "property": "infrared spectrum", "method": {"name": "r²SCAN, from the harmonic vibrations at Γ and the Born charges", "program": "dft", "known_error": "In our tests of r²SCAN on 200 measured infrared and Raman lines of 41 crystals, half of the frequencies were within 1.6% and nine in ten within 7%, soft ones worst, but no intensity was compared with a measurement."}, "notes": ["By symmetry, the optical modes are 22A′ + 23A″, seen in both Raman and infrared spectra.", "Only a few kinds of bond are examined in naming a mode's motion, so it may also stretch others.", "The lines are at their harmonic, transverse frequencies. Stability away from Γ wasn't calculated. Intensities are areas, averaged over directions and for a mole of the formula as it's written. A relative one has the largest as 100. Brackets give the direction of the field that is absorbed. Only the main shares of the kinetic energy are given.", "The remaining notes are on the crystal's structure and ground state.", "The gap in r²SCAN is typically 20 to 30% too narrow, by our tests."], "caution": "Some of these results are doubtful; see the notes after them.", "values": {"infrared_active_lines": 45, "strongest_line_cm-1": 885, "its_intensity_km_per_mol": 750, "total_intensity_km_per_mol": 3798, "highest_polar_longitudinal_frequency_cm-1": 988, "lines": [{"frequency_cm-1": 100, "symmetry": "A″ (∥ b)", "relative_intensity": 0, "raman_active": true, "kinetic_energy": "Zn 47%, O 30%, Na 19%"}, {"frequency_cm-1": 105, "symmetry": "A′ (⊥ b)", "relative_intensity": 0, "raman_active": true, "kinetic_energy": "Zn 39%, Na 31%, O 27%"}, {"frequency_cm-1": 121, "symmetry": "A″ (∥ b)", "relative_intensity": 0, "raman_active": true, "kinetic_energy": "O 44%, Na 31%, Zn 16%"}, {"frequency_cm-1": 148, "symmetry": "A″ (∥ b)", "relative_intensity": 0, "raman_active": true, "kinetic_energy": "Zn 38%, Na 36%, O 21%"}, {"frequency_cm-1": 153, "symmetry": "A′ (⊥ b)", "relative_intensity": 0, "raman_active": true, "kinetic_energy": "Na 44%, O 32%, Zn 21%"}, {"frequency_cm-1": 165, "symmetry": "A″ (∥ b)", "relative_intensity": 0, "raman_active": true, "kinetic_energy": "Na 63%, Zn 26%"}, {"frequency_cm-1": 173, "symmetry": "A″ (∥ b)", "relative_intensity": 0, "raman_active": true, "kinetic_energy": "O 47%, Na 31%, Zn 20%"}, {"frequency_cm-1": 174, "symmetry": "A′ (⊥ b)", "relative_intensity": 0, "raman_active": true, "kinetic_energy": "Na 33%, O 30%, Zn 25%"}, {"frequency_cm-1": 184, "symmetry": "A″ (∥ b)", "relative_intensity": 0, "raman_active": true, "kinetic_energy": "Na 63%, O 22%"}, {"frequency_cm-1": 185, "symmetry": "A′ (⊥ b)", "relative_intensity": 0, "raman_active": true, "kinetic_energy": "Na 54%, Zn 31%"}, {"frequency_cm-1": 194, "symmetry": "A′ (⊥ b)", "relative_intensity": 5, "raman_active": true, "kinetic_energy": "Na 76%"}, {"frequency_cm-1": 201, "symmetry": "A″ (∥ b)", "relative_intensity": 0, "raman_active": true, "kinetic_energy": "Na 54%, Zn 27%, O 18%"}, {"frequency_cm-1": 209, "symmetry": "A′ (⊥ b)", "relative_intensity": 0, "raman_active": true, "kinetic_energy": "Na 79%, Zn 15%"}, {"frequency_cm-1": 215, "symmetry": "A″ (∥ b)", "relative_intensity": 7, "raman_active": true, "kinetic_energy": "Na 74%"}, {"frequency_cm-1": 226, "symmetry": "A′ (⊥ b)", "relative_intensity": 2, "raman_active": true, "kinetic_energy": "Na 59%, O 26%"}, {"frequency_cm-1": 250, "symmetry": "A′ (⊥ b)", "relative_intensity": 25, "raman_active": true, "kinetic_energy": "Na 45%, O 37%"}, {"frequency_cm-1": 253, "symmetry": "A″ (∥ b)", "relative_intensity": 8, "raman_active": true, "kinetic_energy": "Na 49%, O 37%"}, {"frequency_cm-1": 255, "symmetry": "A′ (⊥ b)", "relative_intensity": 3, "raman_active": true, "kinetic_energy": "Na 44%, O 37%, Zn 16%"}, {"frequency_cm-1": 264, "symmetry": "A″ (∥ b)", "relative_intensity": 6, "raman_active": true, "kinetic_energy": "Na 59%, O 29%"}, {"frequency_cm-1": 266, "symmetry": "A′ (⊥ b)", "relative_intensity": 22, "raman_active": true, "kinetic_energy": "O 40%, Na 35%"}, {"frequency_cm-1": 289, "symmetry": "A″ (∥ b)", "relative_intensity": 0, "raman_active": true, "kinetic_energy": "Na 54%, O 25%, Zn 16%"}, {"frequency_cm-1": 300, "symmetry": "A″ (∥ b)", "relative_intensity": 23, "raman_active": true, "kinetic_energy": "O 48%, Zn 18%, Na 18%"}, {"frequency_cm-1": 309, "symmetry": "A′ (⊥ b)", "relative_intensity": 3, "raman_active": true, "kinetic_energy": "O 50%, Na 27%"}, {"frequency_cm-1": 333, "symmetry": "A′ (⊥ b)", "relative_intensity": 14, "raman_active": true, "kinetic_energy": "O 64%, Na 21%"}, {"frequency_cm-1": 335, "symmetry": "A″ (∥ b)", "relative_intensity": 0, "raman_active": true, "kinetic_energy": "O 69%"}, {"frequency_cm-1": 357, "symmetry": "A′ (⊥ b)", "relative_intensity": 5, "raman_active": true, "kinetic_energy": "O 83%", "motion": "bends SiO₄ groups"}, {"frequency_cm-1": 365, "symmetry": "A″ (∥ b)", "relative_intensity": 0, "raman_active": true, "kinetic_energy": "O 76%"}, {"frequency_cm-1": 384, "symmetry": "A″ (∥ b)", "relative_intensity": 0, "raman_active": true, "kinetic_energy": "O 90%", "motion": "bends SiO₄ groups"}, {"frequency_cm-1": 394, "symmetry": "A′ (⊥ b)", "relative_intensity": 0, "raman_active": true, "kinetic_energy": "O 97%", "motion": "turns SiO₄ groups"}, {"frequency_cm-1": 464, "symmetry": "A″ (∥ b)", "relative_intensity": 11, "raman_active": true, "kinetic_energy": "O 87%", "motion": "bends SiO₄ groups"}, {"frequency_cm-1": 467, "symmetry": "A′ (⊥ b)", "relative_intensity": 4, "raman_active": true, "kinetic_energy": "O 91%", "motion": "bends SiO₄ groups"}, {"frequency_cm-1": 510, "symmetry": "A′ (⊥ b)", "relative_intensity": 3, "raman_active": true, "kinetic_energy": "O 72%, Si 22%", "motion": "bends SiO₄ groups"}, {"frequency_cm-1": 512, "symmetry": "A″ (∥ b)", "relative_intensity": 2, "raman_active": true, "kinetic_energy": "O 72%, Si 22%", "motion": "bends SiO₄ groups"}, {"frequency_cm-1": 540, "symmetry": "A′ (⊥ b)", "relative_intensity": 18, "raman_active": true, "kinetic_energy": "O 72%, Si 25%", "motion": "bends SiO₄ groups"}, {"frequency_cm-1": 544, "symmetry": "A″ (∥ b)", "relative_intensity": 6, "raman_active": true, "kinetic_energy": "O 74%, Si 25%", "motion": "bends SiO₄ groups"}, {"frequency_cm-1": 556, "symmetry": "A′ (⊥ b)", "relative_intensity": 26, "raman_active": true, "kinetic_energy": "O 75%, Si 21%", "motion": "bends SiO₄ groups"}, {"frequency_cm-1": 583, "symmetry": "A″ (∥ b)", "relative_intensity": 0, "raman_active": true, "kinetic_energy": "O 83%", "motion": "bends SiO₄ groups"}, {"frequency_cm-1": 847, "symmetry": "A″ (∥ b)", "relative_intensity": 0, "raman_active": true, "kinetic_energy": "O 98%", "motion": "stretches Si–O symmetrically"}, {"frequency_cm-1": 851, "symmetry": "A′ (⊥ b)", "relative_intensity": 4, "raman_active": true, "kinetic_energy": "O 98%", "motion": "stretches Si–O symmetrically"}, {"frequency_cm-1": 872, "symmetry": "A′ (⊥ b)", "relative_intensity": 24, "raman_active": true, "kinetic_energy": "O 58%, Si 42%", "motion": "stretches Si–O antisymmetrically"}, {"frequency_cm-1": 885, "symmetry": "A″ (∥ b)", "relative_intensity": 100, "raman_active": true, "kinetic_energy": "O 58%, Si 42%", "motion": "stretches Si–O antisymmetrically"}, {"frequency_cm-1": 887, "symmetry": "A′ (⊥ b)", "relative_intensity": 75, "raman_active": true, "kinetic_energy": "O 61%, Si 39%", "motion": "stretches Si–O antisymmetrically"}, {"frequency_cm-1": 894, "symmetry": "A′ (⊥ b)", "relative_intensity": 98, "raman_active": true, "kinetic_energy": "O 59%, Si 41%", "motion": "stretches Si–O antisymmetrically"}, {"frequency_cm-1": 902, "symmetry": "A″ (∥ b)", "relative_intensity": 1, "raman_active": true, "kinetic_energy": "O 58%, Si 42%", "motion": "stretches Si–O antisymmetrically"}, {"frequency_cm-1": 959, "symmetry": "A″ (∥ b)", "relative_intensity": 5, "raman_active": true, "kinetic_energy": "O 60%, Si 40%", "motion": "stretches Si–O antisymmetrically"}]}, "structure": {"cell": {"a": 5.234, "b": 5.447, "c": 8.751, "beta": 126.93}, "sites": [["Na", "2a", 0, 0.1836, 0], ["Na", "2a", 0.2597, 0.3223, 0.7552], ["Zn", "2a", 0.496, 0.188, 0.5058], ["Si", "2a", 0.7392, 0.3128, 0.2532], ["O", "2a", 0.0711, 0.2092, 0.4471], ["O", "2a", 0.4563, 0.2896, 0.28], ["O", "2a", 0.6291, 0.1584, 0.0613], ["O", "2a", 0.7904, 0.3976, 0.7258]], "relaxed_in": "r²SCAN", "starting_structure": "a measured one from the Crystallography Open Database"}, "ground_state": {"method": "r²SCAN", "program": "dft", "energy_above_hull_meV_per_atom": 0, "magnetic_order": "none"}, "notes_on_the_results": {"notes": ["The second strongest line, at 894 cm⁻¹, is 98% as strong as the strongest, so a small error could make them change places.", "The Born charges, as means over directions and each element's atoms, are 1.05 for Na, 1.99 for Zn, 2.89 for Si and −1.74 for O. A line's dipole needn't follow from the mean Born charges, since their principal values run from −2.53 to −1.24 for O."]}, "run_times": {"this_property": ["r²SCAN DFPT Γ-point phonons, permittivity and Born charges with their ground state (16 atoms, 54 k-points, further k-points of its own for the field's response): 25 s on 16 vCPUs (AMD EPYC)."]}}